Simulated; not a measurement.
{"formula": "CsHgSbTe3", "space_group": "Cmc2_1", "property": "electric field gradients and quadrupole couplings", "method": {"name": "r²SCAN+rVV10", "program": "dft", "known_error": "These runs use's own PAW data, which differ from the ground state's."}, "notes": ["The gradients are for atoms at rest. Vzz is the tensor's principal value of largest size. A coupling is the size of eQVzz/h, for the isotope's tabulated quadrupole moment Q (Stone, IAEA, INDC(NDS)-0833, 2021). A site's number counts its element's sites in the structure's order.", "Spin–orbit coupling is left out, which can move the gradients at and beside Hg, Sb and Te. In our tests it moved some heavy elements' by next to nothing, and Bi's in Bi₂Se₃ by over half.", "We haven't compared a gradient at Hg with measurement, so the known error doesn't cover it.", "The remaining notes are on the crystal's structure and ground state.", "Without spin–orbit coupling, a narrow gap in r²SCAN+rVV10 of a compound of Sb, Te, Hg or Tl can be too wide as well as too narrow."], "caution": "Some of these results are doubtful; see the notes after them.", "values": {"sites": {"Cs": {"Vzz_1e21_V_per_m2": 4.08, "asymmetry": 0.04, "isotope": "133Cs", "quadrupole_coupling_size_MHz": 0.338, "highest_NQR_line_MHz": 0.072}, "Hg": {"Vzz_1e21_V_per_m2": -12.8, "asymmetry": 0.53, "Vzz_axis": "at 20° to its shortest bond (to Te)", "isotope": "201Hg", "quadrupole_coupling_size_MHz": 119, "highest_NQR_line_MHz": 62.5}, "Sb": {"Vzz_1e21_V_per_m2": -2.66, "asymmetry": 0.31, "isotope": "121Sb", "quadrupole_coupling_size_MHz": 34.9, "highest_NQR_line_MHz": 10.3}, "Te1": {"Vzz_1e21_V_per_m2": 30.6, "asymmetry": 0.16}, "Te2": {"Vzz_1e21_V_per_m2": -13.0, "asymmetry": 0.94}, "Te3": {"Vzz_1e21_V_per_m2": -11.1, "asymmetry": 0.91}}}, "structure": {"cell": {"a": 4.517, "b": 16.417, "c": 11.837}, "sites": [["Cs", "4a", 0, 0.2514, 0], ["Hg", "4a", 0, 0.4469, 0.4952], ["Sb", "4a", 0, 0.0058, 0.7424], ["Te", "4a", 0, 0.0584, 0.5076], ["Te", "4a", 0, 0.3695, 0.2858], ["Te", "4a", 0, 0.376, 0.7115]], "relaxed_in": "r²SCAN+rVV10", "starting_structure": "a calculated one, made by putting other elements into a structure from the Materials Project or the Crystallography Open Database and relaxing it with the learned potential PET-OMat"}, "ground_state": {"method": "r²SCAN+rVV10", "program": "dft", "energy_above_hull_meV_per_atom": 0, "magnetic_order": "none"}, "notes_on_the_results": {"notes": ["Where the asymmetry is near 1, Vzz's sign and axis say little."]}, "run_times": {"this_property": ["r²SCAN+rVV10 single point with electric field gradients (12 atoms, 96 k-points): 40 s on 4 vCPUs (Intel Xeon)."]}}